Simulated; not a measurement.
{"compound": "Mo(iPr-guan)(C3H7N)Cl3", "formula": "C12H27Cl3MoN4", "g_per_mol": 429.7, "ligands_with_charges_guessed_from_their_bond_lengths": {"iPr-guan": "CC(C)N=C(N(C)C)[N-]C(C)C, bound by 2 N in the start", "C3H7N": "CC(C)[N-2], bound by 1 N in the start", "Cl": "[Cl-], bound by 1 Cl in the start"}, "crystal": "This packing is hypothetical. The start is the measured structure of W(iPr-guan)(C3H7N)Cl3 (at 173 K, Wilder et al., 2006, doi:10.1021/ic051497m; COD 4340268), with its W replaced by Mo. A real crystal of the compound, if there is one, may pack or join in another way, which would probably make it less volatile. Some of its sites were disordered, and only one of each was kept. As it's used here, it's in P-1 and is made of molecules, with 2 C12H27Cl3MoN4 in a primitive cell.", "method": "Plane-wave PAW DFT in VASP 6.6.1, at 520 eV, without spin–orbit coupling. rev-vdW-DF2 relaxed the crystal, with its cell and in its starting symmetry unless a mode at Γ proved clearly unstable, and the free molecule. r²SCAN-D4, r²SCAN+rVV10 and, in all but the dearest crystals, PBE0-D4 are single points on those structures. The compound is taken to stay this crystal and to evaporate whole: melting, other crystal forms, the loss of a ligand and decomposition weren't calculated, so a value doesn't show that it can be sublimed. Each molecule is in a cube that keeps it over 9 Å from its images, with a dipole correction. The crystal's k-mesh is 2×2×1 for its energies, in a primitive cell of 8.3×8.9×14.7 Å. PBE0's exact exchange is cut off at 7 Å in both phases. No larger or smaller molecule was tried in the vapour. Its vibrations weren't calculated, so it has no vapour pressure, and the crystal's stability is untested.", "known_errors": ["In a check against measurements, rev-vdW-DF2 met our marks for enthalpies and temperatures, but missed our mark for changes between like compounds. They're mostly halides, carbonyls, cyclopentadienyls and β-diketonates, with no amide or alkoxide. Some vibrations, single points and gases' shapes were redone after its first scores.", "On 69 measured crystals the enthalpy's mean error was 13% in rev-vdW-DF2, 13% in r²SCAN-D4, 19% in r²SCAN+rVV10 and 11% in PBE0-D4, with biases of +8%, +3%, +17% and +3%. Part of that is the measurements', as two of one compound differ by 13% on average, in the 39 that have several. In rev-vdW-DF2 the change between 92 like pairs was off by 14 kJ/mol (81% of its mean size), with the right sign in 40 of the 53 changes of 10 kJ/mol or more.", "On 29, the kelvins at which a measured pressure is reached were off by 8%, 12%, 8% and 12%, in that order of methods, and the pressures by a mean 1.0, 1.6, 1.0 and 1.7 powers of ten. For the 16 metal-organics, hypothetical packings included, log10 of the calculated pressure over the measured one averaged +1.2, +1.9, +0.1 and +2.4, and 9 M(acac)3's entropies of sublimation were 12 to 20% too high, which r²SCAN+rVV10's high enthalpies offset.", "Hypothetical packings were off by 24% in 25 enthalpies and 15% in 6 temperatures, in rev-vdW-DF2. The worst temperature, ZrBr4's, was off by -44%.", "A second DFT program, our DFT code, repeated 44 early crystals' static energies on the same structures. It differed by a mean 1.5% in r²SCAN+rVV10, but was always lower in rev-vdW-DF2: by 4 to 7% for compounds with carbon, and by up to 18% for halides.", "In small crystals, 680 eV (six tested) or finer grids (five) moved the static energies by 0.6% at most. Another 3 Å on the least vacuum and the mesh's least repeat (eleven) moved them by up to 0.3%, or 2% in SbI3. A larger cell for the vibrations moved six crystals' entropies by up to 1.6%, and their lowest optical modes by up to 7%, but in 39 whose first cell had forces of over 0.04 eV/Å it moved the entropy by up to 6%, and in 17 of those a low mode by 10 to 58%. ", "For a random 30 early molecules of over 35 atoms, a longer search of the gas's shapes, from another seed, gained at most 0.6 kJ/mol (0.3% of the static energy). "], "spin": {"net_unpaired_electrons": "0", "about": "The lowest that was found in r²SCAN, for the molecule in its starting shape. It's held in both phases, with the crystal's molecules parallel.", "others_in_kJ_per_mol_above_it": {"2": 154}}, "sublimation": [{"change": "Mo(iPr-guan)(C3H7N)Cl3, crystal → Mo(iPr-guan)(C3H7N)Cl3, gas", "static_energy_kJ_per_mol": {"rev-vdW-DF2": 144.5, "r²SCAN-D4": 131.4, "r²SCAN+rVV10": 150.1, "PBE0-D4": 126.2, "range": "23.9 kJ/mol, 17% of their mean size"}, "enthalpy_at_298_K_kJ_per_mol_guessed_as_2RT_less": {"rev-vdW-DF2": 139.6, "r²SCAN-D4": 126.5, "r²SCAN+rVV10": 145.2, "PBE0-D4": 121.3, "range": "23.9 kJ/mol, 18% of their mean size"}}], "parts_of_the_first_static_energy_kJ_per_mol": {"parting_the_rigid_molecules_in_rev-vdW-DF2": 154.4, "their_relaxing_in_the_gas_in_rev-vdW-DF2": -9.9, "the_D4_term_of_r²SCAN-D4": 71.9, "the_D4_term_of_PBE0-D4": 115.7}, "in_rev-vdW-DF2": {"mean_bonds_Å": {"relaxed_crystal": {"Mo–Cl": 2.396, "Mo–N": 1.997}, "gas": {"Mo–Cl": 2.37, "Mo–N": 2.013}}, "crystal": {"density_g_per_cm3": 1.518, "short_contacts_between_molecules_Å": {"Cl···H": 2.68, "C···H": 2.76, "H···H": 2.24}, "space_group": "P-1", "hall_symbol": "-P 1", "cell_Å_and_degrees": [8.32, 8.859, 14.699, 95.076, 98.755, 116.867], "fractional_sites": "Mo 0.6974 0.7130 0.7635; Cl 0.5499 0.7935 0.8715; Cl 0.8113 0.6562 0.6305; Cl 0.8369 0.0075 0.7450; N 0.8695 0.7113 0.8446; N 0.1931 0.3412 0.6413; N 0.4305 0.6371 0.6584; N 0.4995 0.4704 0.7405; C 0.0291 0.3631 0.6178; C 0.1712 0.1747 0.6000; C 0.1916 0.9030 0.9042; C 0.9963 0.7094 0.0056; C 0.4831 0.7672 0.5188; C 0.3103 0.8374 0.6280; C 0.6154 0.2713 0.7851; C 0.4601 0.3757 0.8920; C 0.0293 0.7280 0.9063; C 0.3505 0.6981 0.5845; C 0.4672 0.3263 0.7910; C 0.3641 0.4793 0.6746; H 0.0512 0.4854 0.6560; H 0.9888 0.3574 0.5418; H 0.9149 0.2571 0.6390; H 0.1254 0.1552 0.5232; H 0.0685 0.0699 0.6278; H 0.3035 0.1732 0.6138; H 0.2126 0.9141 0.8325; H 0.3182 0.9168 0.9486; H 0.1646 0.0071 0.9316; H 0.1234 0.7280 0.0518; H 0.9625 0.8085 0.0334; H 0.8834 0.5818 0.0070; H 0.6165 0.8741 0.5574; H 0.4224 0.8142 0.4634; H 0.5069 0.6648 0.4861; H 0.2088 0.7875 0.6723; H 0.2547 0.8878 0.5725; H 0.4389 0.9435 0.6712; H 0.6223 0.2407 0.7120; H 0.5863 0.1568 0.8175; H 0.7523 0.3754 0.8218; H 0.5904 0.4878 0.9290; H 0.4363 0.2675 0.9292; H 0.3481 0.4089 0.8945; H 0.0577 0.6240 0.8780; H 0.2218 0.5899 0.5423; H 0.3309 0.2185 0.7570"}, "gas": {"Mo(iPr-guan)(C3H7N)Cl3": {"search": "The learned potential OrbMol-v2 relaxed 40 shaken starts, with any groups turned, and no other isomer tried. DFT relaxed the shape that it has in the crystal's start, and the potential's lowest. They ended within 0.3 kJ/mol.", "ligand_atoms_at_bonding_distance": "Mo has 3 Cl and 3 N", "dipole_D": 6.93, "structure_Å": "Mo 0.352 -0.351 0.461; Cl -1.482 -1.874 0.315; Cl 1.810 1.503 0.736; Cl 0.154 -0.454 2.798; N 1.541 -1.533 0.064; N -1.767 1.960 -2.040; N -1.325 1.211 0.228; N -0.103 0.338 -1.376; C -3.202 2.179 -1.994; C -1.013 2.855 -2.907; C 3.824 -2.229 0.412; C 1.898 -3.909 0.281; C -1.267 2.932 1.963; C -3.220 1.336 1.756; C 1.719 0.170 -3.011; C -0.152 -1.549 -2.968; C 2.471 -2.577 -0.224; C -2.150 2.130 1.001; C 0.234 -0.085 -2.737; C -1.116 1.234 -1.060; H -3.669 1.441 -1.330; H -3.469 3.197 -1.651; H -3.615 2.045 -3.008; H -1.198 3.909 -2.624; H -1.306 2.726 -3.963; H 0.062 2.666 -2.805; H 4.189 -1.258 0.050; H 4.561 -3.006 0.160; H 3.722 -2.175 1.506; H 2.586 -4.727 0.023; H 1.777 -3.874 1.374; H 0.915 -4.109 -0.167; H -0.744 2.261 2.660; H -1.894 3.626 2.543; H -0.509 3.510 1.415; H -3.864 0.773 1.064; H -3.848 2.016 2.352; H -2.741 0.612 2.432; H 1.981 1.228 -2.858; H 1.967 -0.110 -4.046; H 2.343 -0.424 -2.327; H 0.421 -2.217 -2.309; H 0.056 -1.822 -4.014; H -1.218 -1.714 -2.763; H 2.591 -2.629 -1.326; H -2.641 2.847 0.320; H -0.369 0.524 -3.430"}}}, "run_times": ["r²SCAN single point on a molecule, to choose its spin, in VASP, 2 runs (47 atoms): 87 to 164 s each on 16 vCPUs (AMD EPYC).", "rev-vdW-DF2 relaxation of a crystal and its cell in VASP (94 atoms): 2,208 s on 16 vCPUs (Intel Xeon).", "single points on a crystal, up to r²SCAN+rVV10, in VASP (94 atoms): 589 s on 16 vCPUs (AMD EPYC).", "single points on a crystal, up to PBE0, in VASP (94 atoms): 1,641 s on 16 vCPUs (AMD EPYC).", "rev-vdW-DF2 single point on a molecule in its crystal's shape, in VASP (47 atoms): 136 s on 16 vCPUs (AMD EPYC).", "a search of a molecule's shapes, with the learned potential OrbMol-v2 (47 atoms): 345 s on 8 vCPUs (AMD EPYC).", "rev-vdW-DF2 relaxation of a molecule in VASP, 2 runs (47 atoms): 1,663 to 2,029 s each on 16 vCPUs (AMD EPYC).", "single points on a molecule, up to r²SCAN+rVV10, in VASP (47 atoms): 566 s on 16 vCPUs (AMD EPYC).", "single points on a molecule, up to PBE0, in VASP (47 atoms): 770 s on 16 vCPUs (AMD EPYC)."]}